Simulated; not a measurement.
{"formula": "C18H14O2", "space_group": "P-1", "property": "effective masses", "method": {"name": "r²SCAN+rVV10 without spin–orbit coupling or phonons, as the bare bands' conductivity masses, averaged over each edge's carriers at 300 K", "program": "The DFT code and BoltzTraP2 26.3.1"}, "notes": ["A carrier's mass is the harmonic mean over directions.", "The distance to the next band is the least at one k-point, among the states within 0.1 eV of the edge.", "Values are capped at 50 mₑ. A heavier mass is only rough, and the interpolation's noise can make it far too light.", "Coordinates of k are in the reciprocal axes of the conventional cell.", "The remaining notes are on the crystal's structure and ground state.", "In a crystal of molecules, the gap in r²SCAN+rVV10 was typically 35 to 45% narrower than by G₀W₀ in our tests."], "structure": {"cell": {"a": 7.596, "b": 8.447, "c": 11.092, "alpha": 79.96, "beta": 71.53, "gamma": 64.39}, "sites": [["C", "2i", 0.0092, 0.214, 0.4256], ["C", "2i", 0.0559, 0.6374, 0.6538], ["C", "2i", 0.0477, 0.4702, 0.3123], ["C", "2i", 0.1712, 0.1763, 0.4734], ["C", "2i", 0.2149, 0.4353, 0.3574], ["C", "2i", 0.2256, 0.2653, 0.9466], ["C", "2i", 0.2468, 0.0866, 0.9257], ["C", "2i", 0.2569, 0.9564, 0.0269], ["C", "2i", 0.2577, 0.045, 0.8079], ["C", "2i", 0.2615, 0.9838, 0.148], ["C", "2i", 0.2716, 0.289, 0.4436], ["C", "2i", 0.2717, 0.7884, 0.0051], ["C", "2i", 0.2713, 0.88, 0.7869], ["C", "2i", 0.2835, 0.8526, 0.2412], ["C", "2i", 0.2771, 0.7539, 0.8835], ["C", "2i", 0.2832, 0.6589, 0.1051], ["C", "2i", 0.29, 0.689, 0.2215], ["C", "2i", 0.3226, 0.5504, 0.3244], ["H", "2i", -0.0028, 0.5875, 0.2527], ["H", "2i", 0.071, 0.8717, 0.5482], ["H", "2i", 0.0787, 0.3363, 0.0128], ["H", "2i", 0.1891, 0.6043, 0.6854], ["H", "2i", 0.2217, 0.0627, 0.5364], ["H", "2i", 0.2385, 0.3422, 0.8568], ["H", "2i", 0.2526, 0.1091, 0.1666], ["H", "2i", 0.259, 0.1409, 0.7289], ["H", "2i", 0.2792, 0.8525, 0.6931], ["H", "2i", 0.2979, 0.8719, 0.3311], ["H", "2i", 0.2884, 0.626, 0.8683], ["H", "2i", 0.2954, 0.5319, 0.0869], ["H", "2i", 0.343, 0.2575, 0.9872], ["H", "2i", 0.4551, 0.3581, 0.4769], ["O", "2i", 0.417, 0.2555, 0.4993], ["O", "2i", 0.445, 0.5353, 0.3828]], "relaxed_in": "r²SCAN+rVV10", "starting_structure": "a measured one from the Crystallography Open Database"}, "values": {"electron_mass_mₑ": 3.2, "electron_masses_by_direction_mₑ": {"at 19° from [10−1]": 1.6, "at 18° from the normal to the ac plane": 4.1, "at 17° from a": 18}, "electron_density_of_states_mass_mₑ": 4.8, "effective_density_of_conduction_states_at_300_K_per_cm3": 2.6e+20, "conduction_bottom_at": "Γ", "distance_to_the_next_conduction_band_eV": 0.15, "hole_mass_mₑ": 4.4, "hole_masses_by_direction_mₑ": {"at 6° from a": 2.0, "at 7° from the normal to the ac plane": 5.6, "normal to the ab plane": "over 50"}, "hole_density_of_states_mass_mₑ": 4.9, "effective_density_of_valence_states_at_300_K_per_cm3": 2.7e+20, "valence_top_at": "zone-boundary point k = (0.5, 0, 0.5)", "distance_to_the_next_valence_band_eV": 0.38}, "ground_state": {"method": "r²SCAN+rVV10", "program": "dft", "energy_above_hull_meV_per_atom": 164, "magnetic_order": "none"}, "notes_on_the_results": {"notes": ["Holes, whose edge lies at the zone-boundary point k = (0.5, 0, 0.5): 2.00 mₑ at 6° from a, 5.62 at 7° from the normal to the ac plane and 290 normal to the ab plane, with a harmonic mean of 4.40. Their density-of-states mass, with all bands and valleys, is 4.88 mₑ. At the edge's own wavevector, the next band lies 0.61 eV lower. Among the states within 0.1 eV of the edge, that vertical distance falls to about 0.38 eV.", "The remaining notes are on the crystal's structure and ground state.", "Its volume ends 7% smaller than in the measured structure from which it began. The calculation leaves out thermal and zero-point expansion."], "on_the_method": {"known_error": "We have no test on crystals of molecules or on bands as narrow as its electrons' and holes', whose masses depend strongly on the functional, and whose real carriers often hop as small polarons."}}, "run_times": {"this_property": ["r²SCAN+rVV10 single point with band energies, 5 runs (68 atoms, 18 k-points): from 28 s (bands at 62 k-points) to 68 s (bands at 320 k-points) on 16 vCPUs (Intel Xeon), summing to 4.1 min.", "BoltzTraP2, band interpolation and Boltzmann transport (68 atoms, 4 bands, 467 irreducible k-points): 7 s on 4 vCPUs (AMD EPYC).", "Together these used 67 vCPU-minutes."]}}